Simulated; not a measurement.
{"step": "CHCHCCHC* → CCHCCHC* + H*", "face": "Ni(111)", "about": "Part of a network of reactions for the thermal atomic layer deposition of Ni on itself. The slab was cut from the crystal at rev-vdW-DF2's lattice (a = 3.497 Å), and is 6.1 Å thick, with its lowest 50% of atoms held. It's a magnet in rev-vdW-DF2, with up to 0.7 μB on an atom, and the learned potentials that proposed its structures take no spin. In rev-vdW-DF2's tests of this slab with Cl, CO and an adatom, a finer k-mesh than the energies' moved an energy of adsorption by up to 0.01 eV (0.8%), a wider cell (where the site was the same) by 0.007 eV (0.4%), and more held layers by 0.01 eV (0.6%), where the percentages are of those energies' mean size. r²SCAN+rVV10 makes the clean slab a stronger magnet than rev-vdW-DF2 does (0.81 μB an atom against 0.65), and can stand apart on it: counted from CH₄ and H₂, it puts a C atom 0.48 eV higher, against at most 0.13 on the pure metals without spin.", "method": "Plane-wave PAW DFT in our DFT code. rev-vdW-DF2 made the structures and vibrations, from starts that learned potentials proposed, and r²SCAN+rVV10, optB88-vdW and RPBE are single points on those structures. optB88-vdW is close kin to rev-vdW-DF2, so their agreement shows little, and RPBE has no dispersion, so it binds large fragments too weakly. A star marks what is adsorbed. Each fragment is alone in its cell on a clean face, where a film that grows is crowded and rough. Energies are electronic, with no zero-point energy unless they say so. The slab is Ni64, with its lowest 32 atoms held, in a cell of 0.85 nm² by 22.5 Å, with a dipole correction. Its k-mesh is 2×2 shifted for structures and 3×3 shifted for energies, which are extrapolated from a Gaussian smearing of 0.2 eV. Each energy had a search for lower electronic states. rev-vdW-DF2's also tested for a magnet, and the other methods have spin only where it found one. Wavenumbers are with the slab held still, so by the reduced mass the stretch of a bond to one of its atoms is too low, by up to about half where that atom is much the lighter. Reactants and products are each at their lowest found, and apart, from runs that aren't among those timed here. Atoms count as bonded within 1.22 times the sum of their covalent radii plus 0.1 Å, and hollows of different stacking aren't told apart.", "search": "The learned potential PET-MAD began 18 scans and 40 guesses with the bonds half made, and refined the lowest, which it also tried at 24 other places. Another learned potential climbed from 32 copies of the lowest tops. DFT tried 2 of the lowest paths, and a lower one may exist. Moves between sites and conformers are taken to be faster than the step. One calculator jumped between all these structures, which is the likely cause of any warning on its trajectory's energy.", "known_errors": ["Against 15 barriers of small molecules on Ru, Rh, Ir and NiAl, derived from measurements (three are those of functionals that match molecular beams, one of them RPBE), the mean absolute error was 0.41 eV (46% of the mean size) in rev-vdW-DF2, 0.50 (55%) in r²SCAN+rVV10, 0.35 (39%) in optB88-vdW and 0.16 (18%) in RPBE. On average rev-vdW-DF2 put the 7 from the gas 0.56 eV (77%) too low, the 5 splittings on the surface 0.29 eV (31%) too low and the 3 recombinations 0.28 eV (22%) too high. In rev-vdW-DF2, 29 differences between them of over 0.2 eV (0.87 on average) were 58% off, and 86% had the right sign. So rev-vdW-DF2 missed our pass mark (0.2 eV and 25%, with differences under 50% off and 85% right in sign). RPBE met it. Trends between faces are barely tested. No measured case had a halogen, a precursor or a large ligand, or was on Mo or a silicide.", "A random 162 steps were searched again on PET-MAD alone, about three times as hard and from another seed. In rev-vdW-DF2 its top was over 0.1 eV lower (about 14% of a typical barrier) in 24, and that much higher in 11. Only 10 of the lower ones were converged saddles that lead to the products, and those were at most 0.5 eV lower.", "As a test of the program alone, VASP made r²SCAN+rVV10 single points on the same structures for 1099 steps of smaller fragments without spin. Its barriers differed from our DFT code's by a mean 0.004 eV (0.6% of their mean size), and by at most 0.03."], "outcome": "The top is a saddle that was converged on DFT's forces, with a negative curvature along its mode. DFT relaxations from its two sides gave the structures before and after it. Those could stop at 0.05 eV/Å, so either may be a shelf and no true minimum.", "top_above_the_reactants_eV": {"rev-vdW-DF2": 0.75, "r²SCAN+rVV10": 0.8, "optB88-vdW": 0.81, "RPBE": 0.84, "range": "0.09 eV, 11% of their mean size (0.06 eV without RPBE)"}, "reaction_energy_eV": {"rev-vdW-DF2": 0.12, "r²SCAN+rVV10": 0.19, "optB88-vdW": 0.17, "RPBE": 0.2, "range": "0.08 eV, 47% of their mean size (0.07 eV without RPBE)", "signs": "agree"}, "rates": {"about": "By transition-state theory, at kT/h over the highest in free energy of the top and the two sides, with no tunnelling, diffusion or count of equivalent paths. Where two fragments meet, a constant is per site, and is to be multiplied by both coverages. The adsorbate's atoms vibrate harmonically on a rigid slab, with imaginary modes and those under 50 cm⁻¹ raised to that, which understates the entropy of what is loosely bound.", "°C": [200, 300, 400], "forward": {"rev-vdW-DF2_zero_point_change_to_the_top_eV": -0.13, "rev-vdW-DF2_prefactor_over_the_top_at_300_°C_per_s": "9.9e+12", "log10_rate_constant_per_s": {"rev-vdW-DF2": [6.4, 7.6, 8.4], "r²SCAN+rVV10": [5.8, 7.1, 8.0], "optB88-vdW": [5.8, 7.1, 8.0], "RPBE": [5.4, 6.8, 7.8], "range": [1.0, 0.8, 0.6], "range_without_RPBE": [0.6, 0.5, 0.4]}}, "backward": {"rev-vdW-DF2_zero_point_change_to_the_top_eV": -0.04, "rev-vdW-DF2_prefactor_over_the_top_at_300_°C_per_s": "1.6e+13", "log10_rate_constant_per_s": {"rev-vdW-DF2": [6.8, 8.0, 8.8], "r²SCAN+rVV10": [7.0, 8.2, 9.0], "optB88-vdW": [6.7, 7.9, 8.7], "RPBE": [6.7, 7.9, 8.7], "range": [0.3, 0.3, 0.3], "range_without_RPBE": [0.3, 0.3, 0.3]}}}, "in_rev-vdW-DF2": {"apart": {"CHCHCCHC*": "C to 3 Ni (×3); C to 1 Ni (×2)", "CCHCCHC*": "C to 3 Ni (×3); C to 1 Ni (×2)", "H*": "H to 3 Ni"}, "along_the_path": {"before": {"eV_against_the_top_on_the_structures_mesh": -0.74, "parting_C7–H8_Å": 1.11, "bonded": "C to 3 Ni (×3); C to 1 Ni (×2)"}, "top": {"eV_against_the_top_on_the_structures_mesh": 0.0, "parting_C7–H8_Å": 1.8, "bonded": "C to 3 Ni (×3); C to 1 Ni (×2); H to 1 Ni"}, "after": {"eV_against_the_top_on_the_structures_mesh": -0.67, "parting_C7–H8_Å": 3.01, "bonded": "C to 3 Ni (×3); C to 1 Ni (×2); H to 3 Ni"}}, "at_the_top": {"bonds_to_the_slab_Å": {"C1–Ni(s)": [1.83, 1.86, 1.91], "C2–Ni(s)": [2.1], "C4–Ni(s)": [1.91, 2.21, 2.25], "C5–Ni(s)": [2.09], "C7–Ni(s)": [1.84, 1.84, 1.93], "H8–Ni(s)": [1.49]}, "own_bonds_Å": {"C1–C2": 1.42, "C2–H3": 1.1, "C2–C4": 1.44, "C4–C5": 1.45, "C5–H6": 1.1, "C5–C7": 1.42}, "bader_charge_e": -1.1, "bader_charges_e": {"C1": -0.43, "C2": -0.06, "H3": 0.06, "C4": -0.23, "C5": -0.06, "H6": 0.06, "C7": -0.39, "H8": -0.04}, "work_function_eV": {"clean": 5.33, "with_it": 4.76}, "d_band_centre_of_the_bonded_atoms_when_clean_eV": -1.46, "moment_of_the_cell_μB": {"clean": 41.45, "with_it": 38.12}, "largest_move_of_a_slab_atom_Å": 0.21, "wavenumbers_cm-1": "719i 231 241 274 286 383 397 433 462 500 520 587 619 797 831 1046 1096 1150 1207 1276 1312 1871 2988 2997", "structure_Å": "C1 0.00 0.00 1.24; C2 0.29 -1.14 2.04; H3 -0.33 -1.42 2.90; C4 1.34 -2.01 1.55; C5 1.53 -3.36 2.02; H6 0.94 -3.77 2.86; C7 2.38 -4.16 1.22; H8 2.31 -5.91 1.67; Ni(s) 1.13 0.80 0.05; Ni(s) -0.22 -1.45 0.02; Ni(s) -1.34 0.75 0.20; Ni(s) 2.37 -1.37 0.07; Ni(s) 1.01 -3.55 0.01; Ni(s) 3.63 -3.52 0.03; Ni(s) 2.35 -5.70 0.20"}}, "run_times": ["a search for a fragment's poses with the learned potential PET-MAD (72 atoms): 606 s on 16 vCPUs (AMD EPYC).", "a search for a step's saddles with the learned potential PET-MAD (72 atoms): 371 s on 16 vCPUs (AMD EPYC).", "rev-vdW-DF2 search for a saddle and its ends in our DFT code, with the learned potential PET-MAD choosing the steps (72 atoms): 765 s on 16 vCPUs (AMD EPYC).", "rev-vdW-DF2 relaxation of a slab in our DFT code (64 atoms): 78 s on 16 vCPUs (AMD EPYC).", "rev-vdW-DF2 single point on a slab in our DFT code, with a search for lower electronic states, 3 runs (64 to 72 atoms): 145 to 279 s each on 16 vCPUs (AMD EPYC, Intel Xeon).", "r²SCAN+rVV10 single point on a slab in our DFT code, with a search for lower electronic states, 2 runs (64 to 72 atoms): 550 to 1,456 s each on 16 vCPUs (Intel Xeon).", "optB88-vdW single point on a slab in our DFT code, with a search for lower electronic states, 2 runs (64 to 72 atoms): 158 to 478 s each on 16 vCPUs (AMD EPYC, Intel Xeon).", "RPBE single point on a slab in our DFT code, with a search for lower electronic states, 2 runs (64 to 72 atoms): 142 to 316 s each on 16 vCPUs (AMD EPYC, Intel Xeon).", "searches for saddles and their ends with a learned potential, and not DFT (72 atoms): 15 s on one shared H100.", "rev-vdW-DF2 force constants of an adsorbate by finite differences in our DFT code, 2 runs (72 atoms): 584 to 958 s each on 16 vCPUs (AMD EPYC, Intel Xeon)."]}